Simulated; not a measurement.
{"formula": "SrTi2O5", "space_group": "Cmcm", "property": "elastic stiffness", "method": {"name": "r²SCAN, from the stresses under strains of about 1% with the atoms relaxed, at 0 K", "program": "dft", "known_error": "In our tests of r²SCAN on semiconductors and insulators without moments, the bulk modulus was typically 6% from the measured one (167 crystals), and the shear modulus 4%, mostly too high (57)."}, "notes": ["The constants are the independent ones, in Voigt's notation, with x along a and y in the plane of a and b.", "The first three moduli are a polycrystal's, as Hill's means of Reuss's and Voigt's bounds, and they give the sound speeds and the Debye temperature. The hydrostatic bulk modulus is a single crystal's, in the limit of zero pressure. The minimum conductivity is Cahill's estimate of what vibrations alone would carry in the same solid fully disordered, at high temperature, and isn't the crystal's.", "An elastically stable crystal can still have unstable vibrations.", "The remaining notes are on the crystal's structure and ground state.", "The gap in r²SCAN is typically 20 to 30% too narrow, by our tests."], "caution": "The crystal's structure or ground state is in some doubt; see the notes after the results.", "values": {"bulk_modulus_GPa": 148, "shear_modulus_GPa": 55.5, "young_modulus_GPa": 148, "poisson_ratio": 0.33, "elastically_stable": true, "elastic_constants_GPa": {"C11": 303, "C12": 162, "C13": 156, "C22": 142, "C23": 102, "C33": 242, "C44": 64.7, "C55": 103, "C66": 60.9}, "density_g_per_cm3": 4.48, "hydrostatic_bulk_modulus_GPa": 127, "bulk_modulus_bounds_GPa": [127, 170], "shear_modulus_bounds_GPa": [47.6, 63.5], "universal_anisotropy_index": 2.0, "bulk_over_shear_modulus": 2.67, "young_moduli_along_x_y_z_GPa": [108, 53.4, 155], "linear_compressibilities_along_x_y_z_per_TPa": [-1.91, 7.67, 2.13], "longitudinal_sound_speed_km_per_s": 7.04, "transverse_sound_speed_km_per_s": 3.52, "mean_sound_speed_km_per_s": 3.95, "debye_temperature_K": 511, "minimum_lattice_thermal_conductivity_W_per_m_K": 1.5}, "structure": {"cell": {"a": 3.873, "b": 10.052, "c": 10.027}, "sites": [["Sr", "4c", 0, 0.0734, 0.25], ["Ti", "8f", 0, 0.3614, 0.059], ["O", "4c", 0, 0.3181, 0.25], ["O", "8f", 0, 0.1734, 0.5327], ["O", "8f", 0, 0.4581, 0.6104]], "relaxed_in": "r²SCAN", "starting_structure": "a calculated one from the Alexandria database"}, "ground_state": {"method": "r²SCAN", "program": "dft", "energy_above_hull_meV_per_atom": 65, "magnetic_order": "none"}, "notes_on_the_results": {"notes": ["The remaining notes are on the crystal's structure and ground state.", "Another structure of this formula, one built by analogy with a form of BaTi₂O₅, in space group C2, lies 53 meV per atom below the crystal."]}, "run_times": {"this_property": ["r²SCAN relaxation in a fixed cell for the elastic constants, 4 runs (16 atoms, 96 k-points, 6 steps): 8 to 12 s each on 16 vCPUs (AMD EPYC), summing to 41 s.", "r²SCAN relaxation in a fixed cell for the elastic constants, 3 runs (16 atoms, 96 k-points): from 9 s (2 steps) to 47 s (6 steps) on 4 vCPUs, summing to 92 s.", "Together these used 17 vCPU-minutes."]}}